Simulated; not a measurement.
{"formula": "KYP2Se6", "space_group": "P2_12_12_1", "property": "effective masses", "method": {"name": "r²SCAN+rVV10 without spin–orbit coupling or phonons, as the bare bands' conductivity masses, averaged over each edge's carriers at 300 K", "program": "The DFT code and BoltzTraP2 26.3.1", "known_error": "We have no test on bands as narrow as its holes', whose masses depend strongly on the functional, and whose real carriers often hop as small polarons, while in our tests the electrons' masses of 12 semiconductors were 8% off HSE06's."}, "notes": ["A carrier's mass is the harmonic mean over directions.", "The distance to the next band is the least at one k-point, among the states within 0.1 eV of the edge.", "Coordinates of k are in the reciprocal axes of the conventional cell.", "The remaining notes are on the crystal's structure and ground state.", "The gap in r²SCAN+rVV10 is typically 20 to 30% too narrow, by our tests."], "caution": "Some of these results are doubtful; see the notes after them.", "values": {"electron_mass_mₑ": 1.2, "electron_masses_by_direction_mₑ": {"along a": 0.86, "along b": 1.5, "along c": 1.7}, "electron_density_of_states_mass_mₑ": 1.2, "effective_density_of_conduction_states_at_300_K_per_cm3": 3.4e+19, "conduction_bottom_at": "Γ", "distance_to_the_next_conduction_band_eV": 0.0, "hole_mass_mₑ": 5.6, "hole_masses_by_direction_mₑ": {"along c": 4.2, "along a": 5.8, "along b": 7.6}, "hole_density_of_states_mass_mₑ": 5.7, "effective_density_of_valence_states_at_300_K_per_cm3": 3.5e+20, "valence_top_at": "near k = (0, 0.2, 0)", "distance_to_the_next_valence_band_eV": 0.0}, "structure": {"cell": {"a": 6.743, "b": 7.414, "c": 21.551}, "sites": [["K", "4a", 0.1205, 0.02, 0.4959], ["Y", "4a", 0.2162, 0.1784, 0.2511], ["P", "4a", 0.176, 0.4467, 0.3906], ["P", "4a", 0.1913, 0.3284, 0.8354], ["Se", "4a", 0.0671, 0.8735, 0.3324], ["Se", "4a", 0.0782, 0.8647, 0.169], ["Se", "4a", 0.089, 0.7381, 0.6268], ["Se", "4a", 0.1087, 0.7674, 0.8819], ["Se", "4a", 0.1165, 0.5416, 0.4828], ["Se", "4a", 0.1297, 0.4509, 0.7433]], "relaxed_in": "r²SCAN+rVV10", "starting_structure": "a measured one from the Crystallography Open Database"}, "ground_state": {"method": "r²SCAN+rVV10", "program": "dft", "energy_above_hull_meV_per_atom": 0, "magnetic_order": "none"}, "notes_on_the_results": {"notes": ["A check of the slopes at some points suggests that the interpolation makes the holes about 10% too heavy."]}, "run_times": {"this_property": ["r²SCAN+rVV10 single point with band energies, 6 runs (40 atoms, 12 k-points): from 35 s (bands at 1 k-point) to 14 min (bands at 320 k-points) on 16 vCPUs (Intel Xeon), summing to 39 min.", "BoltzTraP2, band interpolation and Boltzmann transport (40 atoms, 16 bands, 308 irreducible k-points): 4 s on 4 vCPUs (AMD EPYC).", "Together these used 10 vCPU-hours."]}}